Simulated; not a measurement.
{"step": "Al(CH3CH(CH2)CH3)3F* → Al(CH3CH(CH2)CH3)2F* + CH3CH(CH2)CH3*", "abbreviations": {"CH3CH(CH2)CH3": "isobutyl, C4H9"}, "face": "Al₃Ta(110)", "about": "Part of a network of reactions for the thermal atomic layer deposition of Al3Ta on itself. The slab was cut from the crystal at rev-vdW-DF2's lattice (a = 3.846, c = 8.550 Å), and is 8.1 Å thick, with its lowest 57% of atoms held and Al outermost. In rev-vdW-DF2 it had the lowest surface energy of 23 endings of 9 low-index faces that aren't polar, each in its smallest cell, at chemical potentials midway between those of the film's equilibria with its two neighbouring solids. In rev-vdW-DF2's tests of this slab with Cl, CO and an adatom, a finer k-mesh than the energies' moved an energy of adsorption by up to 0.01 eV (0.7%), a wider cell (where the site was the same) by 0.01 eV (0.6%), and more held layers by 0.04 eV (2.3%), where the percentages are of those energies' mean size.", "method": "Plane-wave PAW DFT in our DFT code. rev-vdW-DF2 made the structures and vibrations, from starts that learned potentials proposed, and r²SCAN+rVV10, optB88-vdW and RPBE are single points on those structures. optB88-vdW is close kin to rev-vdW-DF2, so their agreement shows little, and RPBE has no dispersion, so it binds large fragments too weakly. A star marks what is adsorbed. Each fragment is alone in its cell on a clean face, where a film that grows is crowded and rough. Energies are electronic, with no zero-point energy unless they say so. The slab is Al88Ta24, with its lowest 64 atoms held, in a cell of 1.86 nm² by 27.5 Å, with a dipole correction. Its k-mesh is 2×2 shifted for structures and 3×3 shifted for energies, which are extrapolated from a Gaussian smearing of 0.2 eV. Each energy had a search for lower electronic states. rev-vdW-DF2's also tested for a magnet, and the other methods have spin only where it found one. Wavenumbers are with the slab held still, so by the reduced mass the stretch of a bond to one of its atoms is too low, by up to about half where that atom is much the lighter. Reactants and products are each at their lowest found, and apart, from runs that aren't among those timed here. Atoms count as bonded within 1.22 times the sum of their covalent radii plus 0.1 Å, and hollows of different stacking aren't told apart.", "search": "The learned potential PET-MAD began 18 scans and 40 guesses with the bonds half made, and refined the lowest, which it also tried at 24 other places. Another learned potential climbed from 32 copies of the lowest tops. DFT tried 4 of the lowest paths, and a lower one may exist. Moves between sites and conformers are taken to be faster than the step. One calculator jumped between all these structures, which is the likely cause of any warning on its trajectory's energy.", "known_errors": ["Against 15 barriers of small molecules on Ru, Rh, Ir and NiAl, derived from measurements (three are those of functionals that match molecular beams, one of them RPBE), the mean absolute error was 0.41 eV (46% of the mean size) in rev-vdW-DF2, 0.50 (55%) in r²SCAN+rVV10, 0.35 (39%) in optB88-vdW and 0.16 (18%) in RPBE. On average rev-vdW-DF2 put the 7 from the gas 0.56 eV (77%) too low, the 5 splittings on the surface 0.29 eV (31%) too low and the 3 recombinations 0.28 eV (22%) too high. In rev-vdW-DF2, 29 differences between them of over 0.2 eV (0.87 on average) were 58% off, and 86% had the right sign. So rev-vdW-DF2 missed our pass mark (0.2 eV and 25%, with differences under 50% off and 85% right in sign). RPBE met it. Trends between faces are barely tested. No measured case had a halogen, a precursor or a large ligand, or was on Mo or a silicide.", "In all 26 whole reactions that were checked against tabulated enthalpies (of metal halides, carbonyls and RuO₄), all four methods put the way from the gaseous precursor to the film too far uphill, by a mean 1.6 to 1.9 eV a molecule (47% to 57% of the mean size). Their spread doesn't show this error, and how it's shared among the steps is unknown.", "A random 162 steps were searched again on PET-MAD alone, about three times as hard and from another seed. In rev-vdW-DF2 its top was over 0.1 eV lower (about 14% of a typical barrier) in 24, and that much higher in 11. Only 10 of the lower ones were converged saddles that lead to the products, and those were at most 0.5 eV lower.", "As a test of the program alone, VASP made r²SCAN+rVV10 single points on the same structures for 1099 steps of smaller fragments without spin. Its barriers differed from our DFT code's by a mean 0.004 eV (0.6% of their mean size), and by at most 0.03."], "outcome": "The top is a saddle that was converged on DFT's forces, with a negative curvature along its mode. DFT relaxations from its two sides gave the structures before and after it. Those could stop at 0.05 eV/Å, so either may be a shelf and no true minimum.", "top_above_the_reactants_eV": {"rev-vdW-DF2": 0.62, "r²SCAN+rVV10": 0.63, "optB88-vdW": 0.66, "RPBE": 0.57, "range": "0.09 eV, 15% of their mean size (0.04 eV without RPBE)"}, "reaction_energy_eV": {"rev-vdW-DF2": -0.39, "r²SCAN+rVV10": -0.44, "optB88-vdW": -0.21, "RPBE": -0.36, "range": "0.23 eV, 66% of their mean size (0.23 eV without RPBE)", "signs": "agree"}, "rates": {"about": "By transition-state theory, at kT/h over the highest in free energy of the top and the two sides, with no tunnelling, diffusion or count of equivalent paths. Where two fragments meet, a constant is per site, and is to be multiplied by both coverages. The adsorbate's atoms vibrate harmonically on a rigid slab, with imaginary modes and those under 50 cm⁻¹ raised to that, which understates the entropy of what is loosely bound.", "°C": [200, 300, 400], "forward": {"rev-vdW-DF2_zero_point_change_to_the_top_eV": 0.01, "rev-vdW-DF2_prefactor_over_the_top_at_300_°C_per_s": "2.8e+12", "log10_rate_constant_per_s": {"rev-vdW-DF2": [5.7, 6.9, 7.7], "r²SCAN+rVV10": [5.6, 6.8, 7.7], "optB88-vdW": [5.2, 6.5, 7.4], "RPBE": [6.2, 7.3, 8.1], "range": [1.0, 0.8, 0.7], "range_without_RPBE": [0.5, 0.4, 0.3]}}, "backward": {"rev-vdW-DF2_zero_point_change_to_the_top_eV": 0.03, "rev-vdW-DF2_prefactor_over_the_top_at_300_°C_per_s": "3.4e+12", "log10_rate_constant_per_s": {"rev-vdW-DF2": [1.4, 3.3, 4.7], "r²SCAN+rVV10": [0.8, 2.8, 4.3], "optB88-vdW": [2.9, 4.6, 5.8], "RPBE": [2.3, 4.1, 5.3], "range": [2.1, 1.8, 1.5], "range_without_RPBE": [2.1, 1.8, 1.5]}}}, "in_rev-vdW-DF2": {"apart": {"Al(CH3CH(CH2)CH3)3F*": "C to 1 Al; F to 1 Al", "Al(CH3CH(CH2)CH3)2F*": "Al to 2 Al and 1 Ta; C to 1 Al; F to 1 Al", "CH3CH(CH2)CH3*": "C to 1 Al"}, "along_the_path": {"before": {"eV_against_the_top_on_the_structures_mesh": -0.51, "parting_Al1–C28_Å": 2.02, "bonded": "F to 1 Al"}, "top": {"eV_against_the_top_on_the_structures_mesh": 0.0, "parting_Al1–C28_Å": 2.79, "bonded": "C to 1 Al; F to 1 Al"}, "after": {"eV_against_the_top_on_the_structures_mesh": -0.12, "parting_Al1–C28_Å": 3.59, "bonded": "C to 1 Al; F to 1 Al"}}, "at_the_top": {"bonds_to_the_slab_Å": {"C28–Al(s)": [2.08], "F41–Al(s)": [1.92]}, "own_bonds_Å": {"Al1–C2": 1.96, "C2–C5": 1.54, "C5–C7": 1.53, "C5–C11": 1.53, "Al1–C15": 1.96, "C15–C18": 1.54, "C18–C20": 1.53, "C18–C24": 1.53, "C28–C31": 1.55, "C31–C33": 1.53, "C31–C37": 1.53, "Al1–F41": 1.76}, "bader_charge_e": -0.96, "bader_charges_e": {"Al1": 2.3, "C2": -0.69, "C5": 0.09, "C7": 0.01, "C11": 0.03, "C15": -0.69, "C18": 0.08, "C20": 0.02, "C24": 0.01, "C28": -0.65, "C31": 0.06, "C33": 0.01, "C37": 0.02, "F41": -0.97}, "work_function_eV": {"clean": 4.01, "with_it": 3.63}, "largest_move_of_a_slab_atom_Å": 0.32, "wavenumbers_cm-1": "37i 18 33 35 46 63 64 69 73 82 93 101 120 129 136 145 181 194 218 228 237 245 245 248 266 272 284 297 352 369 381 393 404 406 424 519 556 570 610 636 668 691 782 796 813 885 897 898 925 929 936 937 942 945 950 996 999 1033 1051 1063 1127 1143 1148 1156 1163 1172 1185 1187 1191 1237 1299 1304 1308 1309 1341 1347 1347 1347 1362 1365 1366 1384 1387 1412 1421 1424 1432 1433 1434 1438 1444 1444 1449 1450 1452 1454 2746 2812 2847 2867 2888 2894 2895 2906 2910 2914 2919 2922 2926 2931 2934 2965 2972 2975 2978 2987 2989 2991 2992 2993 2995 2999 3019", "structure_Å": "Al1 0.00 0.00 3.53; C2 0.75 1.14 4.94; H3 -0.12 1.74 5.28; H4 0.98 0.48 5.79; C5 1.92 2.11 4.69; H6 2.79 1.52 4.32; C7 1.58 3.15 3.61; H8 2.42 3.85 3.46; H9 1.35 2.68 2.64; H10 0.70 3.74 3.91; C11 2.35 2.80 5.98; H12 3.22 3.46 5.82; H13 2.63 2.06 6.75; H14 1.53 3.41 6.38; C15 -1.44 -1.32 3.72; H16 -1.22 -2.24 3.14; H17 -1.47 -1.64 4.78; C18 -2.82 -0.77 3.31; H19 -2.81 -0.62 2.21; C20 -3.93 -1.78 3.63; H21 -4.00 -1.94 4.72; H22 -4.92 -1.42 3.28; H23 -3.75 -2.75 3.16; C24 -3.13 0.58 3.95; H25 -4.12 0.95 3.65; H26 -2.40 1.36 3.65; H27 -3.11 0.51 5.05; C28 2.38 -0.88 2.35; H29 2.11 0.15 2.69; H30 3.48 -0.77 2.27; C31 2.11 -1.91 3.47; H32 1.07 -1.82 3.87; C33 2.20 -3.36 2.98; H34 3.22 -3.58 2.61; H35 1.50 -3.55 2.15; H36 1.98 -4.07 3.79; C37 3.05 -1.70 4.67; H38 3.00 -0.67 5.05; H39 2.81 -2.39 5.49; H40 4.09 -1.89 4.35; F41 -0.21 0.82 1.98; Al(s) 1.98 -1.08 0.32; Al(s) -0.20 0.64 0.07"}}, "notes": ["Whatever has over nine atoms other than H is in a wider cell than the rest. Each energy is taken against its own cell's clean slab."], "run_times": ["a search for a fragment's poses with the learned potential PET-MAD (153 atoms): 1,777 s on 16 vCPUs (AMD EPYC).", "a search for a step's saddles with the learned potential PET-MAD (153 atoms): 2,178 s on 16 vCPUs (AMD EPYC).", "rev-vdW-DF2 search for a saddle and its ends in our DFT code, with the learned potential PET-MAD choosing the steps, 2 runs (153 atoms): 216 to 4,608 s each on 16 vCPUs (AMD EPYC).", "rev-vdW-DF2 relaxation of a slab in our DFT code (112 atoms): 74 s on 16 vCPUs (AMD EPYC).", "rev-vdW-DF2 single point on a slab in our DFT code, with a search for lower electronic states, 2 runs (112 atoms): 42 to 577 s each on 16 vCPUs (AMD EPYC).", "r²SCAN+rVV10 single point on a slab in our DFT code, with a search for lower electronic states, 2 runs (112 to 153 atoms): 257 to 1,071 s each on 16 vCPUs (AMD EPYC, Intel Xeon).", "optB88-vdW single point on a slab in our DFT code, with a search for lower electronic states, 2 runs (112 to 153 atoms): 103 to 107 s each on 16 vCPUs (AMD EPYC).", "RPBE single point on a slab in our DFT code, with a search for lower electronic states, 2 runs (112 to 153 atoms): 89 to 150 s each on 16 vCPUs (Intel Xeon).", "searches for saddles and their ends with a learned potential, and not DFT (153 atoms): 31 s on one shared H100.", "a run of our DFT code that needed more memory (153 atoms): 370 s on 16 vCPUs (Intel Xeon).", "rev-vdW-DF2 single point on a slab in our DFT code, with a search for lower electronic states (153 atoms): 642 s on 32 vCPUs (Intel Xeon).", "rev-vdW-DF2 force constants of an adsorbate by finite differences in our DFT code, 7 runs (153 atoms): 845 to 3,782 s each on 16 vCPUs (AMD EPYC, Intel Xeon)."]}